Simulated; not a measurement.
{"formula": "LaY2ZrN4", "space_group": "P2/m", "property": "optical response and colour of a metal", "method": {"name": "r²SCAN", "program": "dft", "known_error": "In our tests on 21 metals, its reflectance near 633 nm missed the measured one by 4 percentage points in the median, but by 19 to 28 in copper, TiN and AuAl₂, and in an earlier test by 38 in VN."}, "notes": ["The spectrum is that of independent particles, without local fields or spin–orbit coupling. The free electrons' damping isn't calculated, but taken as 0.1 eV. The transitions between bands are smeared by 0.1 eV, and their lifetimes, which would smooth peaks and dips, are left out.", "A reflectance is a flat surface's at normal incidence, and the colour is that of its mirror reflection in daylight. They and ε are means over polarisations. The film is free-standing and has that mean ε, and the sunlight is AM1.5G. The sphere is far smaller than the wavelength, and a value for a range is a mean over photon energy. The dip is the lowest clear local minimum from 390 to 750 nm, and its place is only rough.", "r²SCAN misplaces the f levels of La, so the transitions from or to them are unreliable.", "The lowest plasmon is taken as the first energy at which ε₁ rises through zero with an ε₂ under 2, or under 5 if that zero is sharp. The strongest peak of energy loss can lie far higher."], "structure": {"cell": {"a": 5.97, "b": 3.457, "c": 6.071, "beta": 109.26}, "sites": [["La", "1a", 0, 0, 0], ["Y", "1e", 0.5, 0.5, 0], ["Y", "1g", 0.5, 0, 0.5], ["Zr", "1f", 0, 0.5, 0.5], ["N", "2m", 0.2415, 0, 0.7306], ["N", "2n", 0.249, 0.5, 0.2758]], "relaxed_in": "r²SCAN", "starting_structure": "a calculated one from the Alexandria database"}, "values": {"unscreened_plasma_energy_of_free_electrons_eV": 4.51, "least_unscreened_plasma_energy_over_polarisations_eV": 4.33, "polarisation_of_plasmon_and_onset": "none, as they are those of the mean ε", "lowest_plasmon_eV": 1.6, "interband_onset_eV": 0.83, "width_of_clear_window_above_plasmon_eV": 0.44, "reflectance_percent": {"450 nm": 23, "550 nm": 18, "633 nm": 11, "650 nm": 9}, "permittivity_at_633_nm": {"ε1": 3.8, "ε2": 0.9}, "dip_in_reflectance": {"wavelength_nm": 720, "reflectance_percent": 2}, "interband_ε2": {"0.5 eV": 0.09, "0.75 eV": 0.2, "1 eV": 2.1, "1.25 eV": 0.62, "1.5 eV": 0.36, "2 eV": 0.8, "3 eV": 4.4, "5 eV": 4.7}, "colour_CIELAB": {"L*": 49, "a*": -6, "b*": -10, "C*": 11}, "sunlight_absorbed_by_an_opaque_piece_percent": 57, "daylight_through_a_10_nm_film_percent": 77, "width_of_hyperbolic_range_eV": 0.0, "absorption_of_a_small_sphere_in_water_um2_per_um3": {"400 to 700 nm": 7.4, "700 to 1350 nm": 27}, "mean_interband_ε2_from_800_to_2500_nm": 0.77}, "ground_state": {"method": "r²SCAN", "program": "dft", "energy_above_hull_meV_per_atom": 89, "magnetic_order": "none"}, "notes_on_the_results": {"notes": ["The free electrons' plasma energy is 4.51 eV (4.6 at 53° from a, 4.6 along b and 4.3 at 34° from c). With the transitions between bands, the lowest plasmon lies at 1.60 eV, where the mean ε₁ rises through zero and ε₂, with the free electrons' part, is 0.79.", "Up to 8 eV, the mean ε₂ of the transitions between bands has local peaks of 2.4 at 1.0 eV and 7.6 at 6.7 eV. It first reaches 1 at 0.83 eV. It stays under 1 from the plasmon up to 2.04 eV, which is a clear window of 0.44 eV.", "At 633 nm, depending on the polarisation, the reflectance runs from 10 to 14%, a contrast of 4 points.", "Between 0.5 and 5 eV, a small sphere of it in water absorbs with its most prominent peak at 1.37 eV, where its cross-section for each volume is 129 μm² per μm³ and ε is −3.5 + 0.91i for the polarisation that absorbs most. The sphere's plasmon needs ε₁ near −3.5 and a small ε₂."]}, "run_times": {"this_property": ["r²SCAN single point with independent-particle optics (8 atoms, 490 k-points, 245-point k-mesh for the optics, 98 bands, k·p interpolation between the k-points): 77 s on 4 vCPUs (AMD EPYC)."]}}